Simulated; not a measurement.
{"what": "Modifying a surface, as before an etch: added Cl, on TiN(111), with a full layer of O in the places of the next N", "coverage": "18 Cl atoms in the cell, which is 19.4 per nm², or 3/2 for each (1×1) cell of the unreconstructed face", "series": "The coverage changes, through 3, 6, 9, 12 and 18 in the cell.", "method": "Plane-wave PAW DFT in our DFT code, with a smooth cutoff centred on 570 eV, a shifted 3×3 mesh, a dipole correction, and Gaussian smearing of 0.2 eV, extrapolated to zero. Slabs and gases were relaxed in r²SCAN+rVV10. RPBE and rev-vdW-DF2 are single points on the r²SCAN+rVV10 structures and lattice, and of those only rev-vdW-DF2 has dispersion. The cell keeps the untreated lattice, so a modified layer can be strained. Energies have no zero-point, thermal or spin–orbit terms, and none is a barrier. Each slab's energy had a search for lower electronic states, spin-polarised ones included. Each gas is the lowest of a few shapes, in each functional's own lowest spin, which needn't be the measured ground state.", "starting_surface": "Ti₄₈N₃₆O₂₄, over 92.7 Å². The slab was cut from the bulk crystal, with 7 atomic layers, of which 4 are Ti. The lowest 3 are held at the bulk's places. A held layer of O covers its back. The full, ordered layer is an idealised ending.", "search": "Basin hopping with short anneals, on the learned potentials PET-MAD-XS and PET-MAD-S (1.6), which have no spin, tried 23,879 structures, with the added atoms on the surface, in its bonds and beneath it. From the lowest, 400 more were tried on another learned potential. The lowest structures at a lower coverage (repeated at other sites) and with other added elements were also tried here, first on a learned potential. The surface's own atoms could move, but none was added or lost. A structure didn't count if a molecule had come off, if two like added atoms had bonded, if one lay among the held atoms, or if it stood over 6 Å above the starting top. DFT calculated 20 of them and relaxed 2, with PET-MAD-S choosing the optimiser's steps. DFT ranked them without spin, apart from the few that had a search for lower states, and then tried 5 of the others again with spin. The lowest in this cell needn't be the real surface's form, nor one that it can reach.", "known_errors": "This surface's values haven't been checked against measurements. On elemental metals, r²SCAN+rVV10 overbound 14 measured adatoms by a mean 12% of their bonds (0.41 eV), and RPBE erred by 5%. Against nine measured enthalpies of reactions among main-group gases, the bare electronic energies were off by a mean 2% (0.16 eV) in r²SCAN+rVV10, 8% in RPBE, 5% in rev-vdW-DF2 and 2% in HSE06. Against four of tungsten's fluorides, which also lack spin–orbit coupling, r²SCAN+rVV10 overbound by a mean 7% (0.9 eV). Removal energies haven't been checked against measurements, and aren't etch rates. They can jump by several eV between coverages, with how well the hole heals. Of about 1,600 whose remaining atoms another calculation also reached, a fifth were over 10% lower with the rest in its lowest known form. RPBE's removal energies can be far below the others'. In one test each on Si, TiN and HfO₂, relaxing the slabs in RPBE at its own volume raised them by 1, 5 and 19% (up to 0.65 eV), which closed under a fifth of that difference. A second search, twice as hard and from another seed, ended over 0.05 eV a cell above or below the first in 3 of 78 plain overlayers, and in 33 of 76 rebuilt layers. Those 33 differed by a median 3% of the mean reaction energy (0.04 eV), and four by over 10%. On the same structures and one k-point, VASP differed from our DFT code by a mean 0.7% in both 173 reaction energies (0.01 eV) and 100 removal energies (0.03 eV). Lower structures can still have been missed. A rebuilt layer's shift of levels depends on the structure that its search ended in, which all the methods share. In 76 such layers a second search moved it by a mean 22% (0.24 eV) in r²SCAN+rVV10, and by up to 2 eV, with a change of sign. It moved 78 plain overlayers' shifts by a mean 4%, and seven of those by 0.05 to 0.5 eV.", "lowest_structure_in_r²SCAN+rVV10": "Back bonds broken in the cell: 45. Added atoms that lie beneath a neighbour: 3. Atoms other than H, N, O, S and halogens that lie over 1.2 Å from the starting places that they best match: 12 Ti (up to 5.8 Å; 9 lifted by over 1.5 Å, and at most 5.7). With so many moved, another matching of the atoms could give far fewer broken and new bonds. New bonds among the surface's own atoms: 6 Ti–O.", "reaction_energies_eV (negative is downhill)": [{"reaction": "1/2 Cl₂(g) → Cl(surface)", "mean_from_the_starting_surface": {"r²SCAN+rVV10": -1.3, "RPBE": -0.88, "rev-vdW-DF2": -1.06}, "methods_on_its_sign": "they agree", "mean_from_12_to_18_in_the_cell": {"r²SCAN+rVV10": -1.13, "RPBE": -0.46, "rev-vdW-DF2": -0.84}}, {"reaction": "Cl(g) → Cl(surface)", "mean_from_the_starting_surface": {"r²SCAN+rVV10": -2.61, "RPBE": -2.18, "rev-vdW-DF2": -2.48}, "methods_on_its_sign": "they agree"}, {"reaction": "HCl(g) → Cl(surface) + 1/2 H₂(g)", "mean_from_the_starting_surface": {"r²SCAN+rVV10": -0.34, "RPBE": 0.02, "rev-vdW-DF2": -0.2}, "methods_on_its_sign": "too near zero to tell"}], "taking_off_an_atom": {"about": "The energy to take one atom of the surface into the gas, alone or with ligands from within 5 Å. PET-MAD-S ranked up to 12 unlike atoms that have enough within that reach, mostly with only their own and the nearest others, and DFT relaxed what the easiest of those left behind. That had no further search, so each value is an upper bound on its reaction's energy in this cell. A lone atom was taken from a modified site. Bonds and moves are net changes, since a like atom can drop into the hole. Only these products were tried.", "from_this_surface": [{"leaves_as": "TiCl₃(g)", "its_unpaired_electrons_in_r²SCAN+rVV10": 1, "energy_eV": {"r²SCAN+rVV10": 3.77, "RPBE": 1.64, "rev-vdW-DF2": 3.69}, "methods_on_the_sign": "they agree", "bonds_cut": {"Ti–O": 1}, "its_ligands": "It had 3 of its 3 ligands already.", "atoms_tried": 3, "largest_move_of_the_rest_Å": 1.13}, {"leaves_as": "TiCl₄(g)", "its_unpaired_electrons_in_r²SCAN+rVV10": 0, "energy_eV": {"r²SCAN+rVV10": 2.66, "RPBE": -0.06, "rev-vdW-DF2": 2.31}, "methods_on_the_sign": "they disagree, though the two with dispersion agree", "bonds_cut": {"Ti–O": 1, "Ti–Cl": 1}, "its_ligands": "It had 3 of its 4 ligands, and took 1 from other atoms.", "atoms_tried": 1, "largest_move_of_the_rest_Å": 0.76}], "from_the_starting_surface": [{"leaves_as": "Ti(g)", "its_unpaired_electrons_in_r²SCAN+rVV10": 4, "energy_eV": {"r²SCAN+rVV10": 8.48, "RPBE": 7.78, "rev-vdW-DF2": 9.11}, "methods_on_the_sign": "they agree", "bonds_cut": {"Ti–N": 3, "Ti–O": 3}, "atoms_tried": 1, "largest_move_of_the_rest_Å": 0.24}]}, "the_modified_layer": {"about": "All in r²SCAN+rVV10, as means over each group. For the surface's own atoms, two numbers are the values before and after the modification. Bonds are judged by distance. A back bond joins two of the starting surface's atoms, other than H and terminal groups, and counts as broken once it's 25% longer or another atom has gone into it. ICOHP (more negative for a stronger covalent bond, and not a bond energy) and the bond order ICOBI come from our DFT code's own, still provisional projection, and compare only between bonds of the same elements. Bader's charges are left out where their basins are in doubt. Löwdin's depend on the projection, and show only trends.", "added_atoms": [{"atoms": "12 Cl, bonded to 1 Ti", "height_over_those_Å": 0.84, "Bader_charge_e": -0.5, "Löwdin_charge_e": -0.23, "Cl–Ti": {"length_Å": 2.171, "ICOHP_eV": -5.06, "ICOBI": 1.09}}, {"atoms": "3 Cl, bonded to 2 Ti, with at least one of those over 0.6 Å above it", "height_over_those_Å": 0.52, "Bader_charge_e": -0.61, "Löwdin_charge_e": -0.27, "Cl–Ti": {"length_Å": 2.477, "range_Å": [2.3, 2.66], "ICOHP_eV": -2.73, "ICOBI": 0.47}}, {"atoms": "3 Cl, bonded to 2 Ti", "height_over_those_Å": 1.6, "Bader_charge_e": -0.58, "Löwdin_charge_e": -0.3, "Cl–Ti": {"length_Å": 2.496, "range_Å": [2.39, 2.6], "ICOHP_eV": -2.53, "ICOBI": 0.47}}], "lowest_and_highest_added_atom_over_the_starting_top_Å": [0.42, 5.86], "mean_distance_to_the_nearest_like_added_atom_Å": {"Cl": 3.35}, "the_surface's_atoms": [{"atoms": "3 Ti, bonded to 1 Cl of the added atoms", "rise_Å": 0.72, "Bader_charge_e": [2.09, 2.24], "change_of_Löwdin_charge_e": 0.16, "back_bonds_an_atom": {"before": 6.0, "kept": 3.0, "broken": 3.0, "new": {"O": 1.0}}, "kept_back_bonds": {"to": "N, O", "length_Å": [2.013, 1.961], "ICOHP_eV": [-3.81, -4.51], "ICOBI": [0.55, 0.691]}}, {"atoms": "3 lifted Ti, bonded to 1 Cl of the added atoms", "rise_Å": 1.56, "Bader_charge_e": [1.82, 2.07], "change_of_Löwdin_charge_e": 0.3, "back_bonds_an_atom": {"before": 6.0, "kept": 3.0, "broken": 3.0}, "kept_back_bonds": {"to": "N", "length_Å": [2.125, 1.899], "ICOHP_eV": [-3.15, -5.61], "ICOBI": [0.446, 0.939]}}, {"atoms": "6 lifted Ti, bonded to 3 Cl of the added atoms", "rise_Å": 4.13, "Bader_charge_e": [2.09, 2.15], "change_of_Löwdin_charge_e": 0.01, "back_bonds_an_atom": {"before": 6.0, "kept": 1.5, "broken": 4.5, "new": {"O": 0.5}}, "kept_back_bonds": {"to": "O", "length_Å": [1.957, 1.885], "ICOHP_eV": [-4.22, -5.16], "ICOBI": [0.6, 0.81]}}], "broken_back_bonds_in_the_cell": 45}, "levels_eV": {"work_function_before_and_after": {"r²SCAN+rVV10": [5.63, 6.45], "RPBE": [5.37, 6.2], "rev-vdW-DF2": [5.81, 6.47]}, "its_change": {"r²SCAN+rVV10": 0.81, "RPBE": 0.83, "rev-vdW-DF2": 0.66}}, "other_structures": {"others_that_r²SCAN+rVV10_relaxed_to_within_0.01_to_0.2_eV_a_cell": 1}, "structure": {"about": "Relaxed in r²SCAN+rVV10, in Cartesian Å, and without its 60 deepest atoms.", "cell": [[10.347, 0.0, 0.0], [-5.174, 8.961, 0.0], [0.0, 0.0, 29.0]], "added": ["Cl 1.00 6.03 17.09", "Cl 1.00 0.06 17.09", "Cl 6.17 3.05 17.09", "Cl -0.71 3.11 16.83", "Cl 4.47 6.10 16.83", "Cl 4.47 0.12 16.83", "Cl 2.76 3.08 16.32", "Cl 7.94 0.10 16.32", "Cl -2.41 6.07 16.32", "Cl 0.64 1.95 13.90", "Cl 5.81 4.93 13.90", "Cl 0.64 7.92 13.90", "Cl -0.50 4.84 13.56", "Cl 4.68 1.85 13.56", "Cl 4.68 7.83 13.56", "Cl 2.66 4.18 11.65", "Cl 7.84 1.19 11.65", "Cl -2.51 7.16 11.65"], "others": ["Ti 2.67 5.22 15.97", "Ti -2.50 8.21 15.97", "Ti 7.85 2.24 15.97", "O 2.46 5.55 14.20", "O -2.72 8.54 14.20", "O 7.63 2.57 14.20", "Ti 1.39 6.15 12.88", "Ti 6.56 3.17 12.88", "Ti 1.39 0.18 12.88", "O 2.40 1.20 11.49", "O 2.40 7.17 11.49", "O 7.57 4.18 11.49", "O 0.21 5.98 11.22", "O 5.39 3.00 11.22", "O 0.21 0.01 11.22", "O -0.08 2.99 11.14", "O -0.08 8.96 11.14", "O 5.09 5.97 11.14", "Ti 4.23 1.51 11.02", "Ti 4.23 7.48 11.02", "Ti -0.95 4.50 11.02", "Ti 0.81 7.55 10.27", "Ti 5.98 4.56 10.27", "Ti 0.81 1.57 10.27", "Ti -2.60 7.48 9.38", "Ti 2.58 4.49 9.38", "Ti 7.75 1.50 9.38", "N 1.67 2.87 8.96", "N 1.67 8.84 8.96", "N 6.84 5.86 8.96", "N 4.44 4.47 8.95", "N -0.74 1.48 8.95", "N -0.74 7.46 8.95", "N -0.88 4.50 8.94", "N 4.29 1.51 8.94", "N 4.29 7.48 8.94", "N 1.67 0.11 8.93", "N 1.67 6.09 8.93", "N 6.84 3.10 8.93", "Ti 2.62 1.49 7.83", "Ti -2.55 4.47 7.83", "Ti 2.62 7.46 7.83", "Ti 5.16 8.93 7.83", "Ti -0.01 5.94 7.83", "Ti 5.16 2.95 7.83", "Ti 5.15 0.03 7.79", "Ti 5.15 6.01 7.79", "Ti -0.02 3.02 7.79"]}, "second_code": {"method": "r²SCAN+rVV10 single points on the same structures, in our DFT code and in VASP (600 eV), in eV. Both use one k-point, so they compare the codes and aren't converged values.", "1/2 Cl₂(g) → Cl(surface)": {"our DFT code": -1.27, "VASP": -1.27}}, "run_times": ["r²SCAN+rVV10 relaxation of the starting surface in our DFT code, with other functionals' single points (108 atoms): 2,402 s on 16 vCPUs (AMD EPYC).", "r²SCAN+rVV10 relaxations of a gas in our DFT code, with other functionals' single points, 7 runs (1 to 5 atoms): 29 to 550 s each on 8 vCPUs (AMD EPYC, Intel Xeon).", "relaxations with the treatment undone, on the learned potential PET-MAD-S (1.6): 40 s on 32 vCPUs (Intel Xeon).", "r²SCAN+rVV10 relaxations of the surfaces that products leave behind, in our DFT code, with other functionals' single points, 2 runs (107 to 122 atoms): 1,556 to 4,530 s each on 32 vCPUs (Intel Xeon).", "basin hopping on the learned potentials PET-MAD-XS and PET-MAD-S (1.6), 2 runs (126 atoms): 2,892 to 3,690 s each on 16 vCPUs (AMD EPYC).", "relaxations with a learned potential, and not DFT, 4 runs (126 atoms): 1 to 32 s each on one shared H100.", "r²SCAN+rVV10 relaxations of a coverage's candidates in our DFT code, with other functionals' single points, 2 runs (126 atoms): 2,383 to 3,130 s each on 32 vCPUs (AMD EPYC, Intel Xeon).", "single point with r²SCAN+rVV10 in our DFT code, 2 runs (108 to 126 atoms): 459 to 527 s each on 16 vCPUs (AMD EPYC 9755, Intel Xeon)."]}